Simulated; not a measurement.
{"formula": "K2S", "space_group": "Fm-3m", "property": "relaxed structure and ground state", "method": {"name": "rVV10", "program": "VASP 6.6.1", "in_general": "The crystal is relaxed with density functional theory in VASP, a plane-wave PAW code, using rVV10, a nonlocal van der Waals functional, with spin. DFT starts from a learned potential's guess (PET-MAD or PET-OMat) where that lies near the starting structure, and from the starting structure too where the guess goes far. A few collinear magnetic orders are tried wherever a moment survives, and the relaxation keeps the starting symmetry unless such an order lowers it. All this is at 0 K, for perfectly ordered crystals, without zero-point energy, spin–orbit coupling or a Hubbard U. VASP gives the energies, forces and stresses, and our own optimiser moves the atoms and the cell, with the stress corrected for the finite cutoff."}, "structure": {"cell": {"a": 7.377}, "sites": [["K", "8c", 0.25, 0.25, 0.25], ["S", "4a", 0, 0, 0]], "relaxed_in": "rVV10", "starting_structure": "a measured one from the Crystallography Open Database", "before_relaxation": {"space_group": "Fm-3m", "cell": {"a": 7.391}, "sites": [["K", "8c", 0.25, 0.25, 0.25], ["S", "4a", 0, 0, 0]]}}, "values": {"volume_Å3_per_atom": 33.45, "density_g_per_cm3": 1.82, "formation_energy_eV_per_atom": -1.181, "band_gap_eV": 2.04, "least_direct_gap_eV": 2.25, "magnetic_order": "none"}, "measured": ["Measured at an unlisted temperature: a = 7.391 Å (Zintl et al., Zeitschrift für Elektrochemie und angewandte physikalische Chemie 40, 588, 1934; COD 1011375). Cells that old were often given in kX units, and so may be 0.2% too short. The relaxed volume is 0.6% smaller."], "notes_on_the_results": {"notes": ["Relaxed K₂S: space group Fm-3m, 3 atoms in the primitive cell, 33.45 Å³ per atom, 1.82 g/cm³", "Neighbours: K has 4 S at 3.19 Å [KS₄ tetrahedron]. S has 8 K at 3.19 Å [SK₈ cube]. The shortest K–K distance is 3.69 Å.", "Formation energy: −1.181 eV per atom, from bcc K (space group Im-3m) and orthorhombic S₈ (space group Fddd).", "Magnetism: no moments survive from a start with parallel spins.", "Band gap (rVV10): 2.04 eV, indirect, from X to Γ. The least direct gap is 2.25 eV, at Γ."]}, "run_times": {"this_calculation": ["VASP, rVV10 single point, 2 runs (3 atoms): 20 s (6×6×6 k-mesh) and 21 s (4×4×4 k-mesh, spin-polarised, light settings) on 16 vCPUs.", "The learned potential PET-OMat, finite-difference Hessian to precondition DFT's relaxation (3 atoms): 14 s on 4 vCPUs (Intel Xeon).", "VASP, rVV10 relaxation (3 atoms, 4×4×4 k-mesh, 4 steps): 52 s on 16 vCPUs (AMD EPYC).", "VASP, rVV10 single point with band energies (3 atoms, 5×5×5 k-mesh, bands at 34 k-points): 29 s on 16 vCPUs (Intel Xeon).", "Together these used 33 vCPU-minutes."]}}